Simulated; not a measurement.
{"formula": "LaAuGa2Al", "space_group": "Imm2", "property": "optical response and colour of a metal", "method": {"name": "r²SCAN", "program": "dft", "known_error": "In our tests on 21 metals, its reflectance near 633 nm missed the measured one by 4 percentage points in the median, but by 19 to 28 in copper, TiN and AuAl₂, and in an earlier test by 38 in VN."}, "notes": ["The spectrum is that of independent particles, without local fields or spin–orbit coupling. The free electrons' damping isn't calculated, but taken as 0.1 eV. The transitions between bands are smeared by 0.1 eV, and their lifetimes, which would smooth peaks and dips, are left out.", "A reflectance is a flat surface's at normal incidence, and the colour is that of its mirror reflection in daylight. They and ε are means over polarisations. The film is free-standing and has that mean ε, and the sunlight is AM1.5G. The sphere is far smaller than the wavelength, and a value for a range is a mean over photon energy.", "r²SCAN puts the filled d bands of Au too high, so any transitions from them begin too low, in a true metal by some tenths of an eV. r²SCAN misplaces the f levels of La, so the transitions from or to them are unreliable.", "The lowest plasmon is taken as the first energy at which ε₁ rises through zero with an ε₂ under 2, or under 5 if that zero is sharp. The strongest peak of energy loss can lie far higher. Over 8 eV ε₁ often grazes zero, so the plasmon can be many eV wide, and another zero could have counted. Its energy hasn't been tested against measurement."], "values": {"unscreened_plasma_energy_of_free_electrons_eV": 4.15, "least_unscreened_plasma_energy_over_polarisations_eV": 3.77, "polarisation_of_plasmon_and_onset": "along a", "lowest_plasmon_eV": 13.56, "interband_onset_eV": null, "reflectance_percent": {"450 nm": 54, "550 nm": 58, "633 nm": 60, "650 nm": 59}, "permittivity_at_633_nm": {"ε1": -1.6, "ε2": 28}, "interband_ε2": {"0.5 eV": 16, "0.75 eV": 49, "1 eV": 45, "1.25 eV": 31, "1.5 eV": 28, "2 eV": 27, "3 eV": 17, "5 eV": 7.5}, "plasmonic_quality_−ε1/ε2_at_633_nm": 0.06, "colour_CIELAB": {"L*": 81, "a*": 1, "b*": 3, "C*": 3}, "sunlight_absorbed_by_an_opaque_piece_percent": 41, "daylight_through_a_10_nm_film_percent": 19, "width_of_hyperbolic_range_eV": 0.0, "absorption_of_a_small_sphere_in_water_um2_per_um3": {"400 to 700 nm": 13, "700 to 1350 nm": 4.4}, "mean_interband_ε2_from_800_to_2500_nm": 36}, "structure": {"cell": {"a": 4.324, "b": 4.365, "c": 10.877}, "sites": [["La", "2a", 0, 0, 0], ["Au", "2a", 0, 0, 0.36], ["Ga", "2a", 0, 0, 0.5932], ["Ga", "2b", 0, 0.5, 0.2345], ["Al", "2b", 0, 0.5, 0.7382]], "relaxed_in": "r²SCAN", "starting_structure": "a calculated one from the Alexandria database"}, "ground_state": {"method": "r²SCAN", "program": "dft", "energy_above_hull_meV_per_atom": 0, "magnetic_order": "none"}, "notes_on_the_results": {"notes": ["The free electrons' plasma energy is 4.15 eV (4.5 along a, 4.2 along b and 3.8 along c). The plasmon is given for light polarised along a, where the crystal conducts best. That polarisation's ε₁ first rises through zero at 0.58 eV, but with an ε₂ of 23 that is too damped to count as a plasmon. The lowest zero that is sharp, or has little loss, is the plasmon at 13.56 eV.", "Up to 8 eV, the mean ε₂ of the transitions between bands has a local peak of 52 at 0.8 eV. For light polarised along a, the ε₂ of the transitions between bands is already over 1 at 0.3 eV, the lowest energy that is looked at, so no onset is given. A clear window, in which it stays under 1 just above the plasmon, is looked for only where the plasmon lies under 5 eV.", "At 633 nm, by axis, ε is −3.4 + 32i along a, −3.5 + 28i along b and 2.1 + 23i along c. Depending on the polarisation, it reflects 63% along a, 61% along b and 55% along c, a contrast of 8 points.", "The absorption of a small sphere of it in water has no strong, clear peak between 0.5 and 5 eV, but rises to 73 μm² per μm³ by 5 eV. The sphere's plasmon needs ε₁ near −3.5 and a small ε₂.", "From 1.83 eV to 3.05 eV, ε₁ is negative for one polarisation and positive for another, and that is the widest of several such stretches. But to count as hyperbolic it has to be larger in size than ε₂ in both, and no such range is 0.05 eV wide. Within that stretch it comes nearest at 2.44 eV, where ε is −5.9 + 20i along a, −3.2 + 19i along b and 2.0 + 19i along c."]}, "run_times": {"this_property": ["r²SCAN single point with independent-particle optics (5 atoms, 576 k-points, 72 bands, k·p interpolation between the k-points): 70 s on 4 vCPUs (AMD EPYC)."]}}